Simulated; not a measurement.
{"formula": "La3GaSi", "space_group": "P2_1/m", "property": "orbital make-up of the electronic states", "method": {"name": "r²SCAN, with Löwdin's projections of the states", "program": "our DFT code", "known_error": "In our tests on 61 crystals, our DFT code and VASP agreed within 0.05 eV on a centre and 1 point on a share nine times in ten, but another choice of orbitals often changes a share by 10 to 60% of itself, and typically moves a centre by 0.1 eV, or by 0.3 for an early metal's d and 0.7 for a metal's p."}, "notes": ["Our DFT code projects the states on free atoms' orbitals, made orthogonal by Löwdin's method, and our own script averages over energy, so counts and shares are approximate.", "A shell's centre is the mean energy of the middle 80% of its filled states, over all its element's atoms, and its marks are the means around their 10% and 90% points. Its count includes its share of the bonds, so a formally empty shell has one too.", "Energies are from the Fermi level, and states are counted down to −12 eV, or −17 for La 5d, Ga 4s, Ga 4p and Si 3p. A shell may have gaps between its marks, so its centre is a mean and needn't be a level. Weight in a distant band can pull a mark far out, and the centre too.", "Densities of states are of both spins, and are converged to about 5%, except beside narrow peaks and in dips. Those at the Fermi level are averaged over about 0.1 eV, so beside a steep edge they take in its tail.", "The rest of the states lies in shells that aren't named, such as most elements' outer s, or in no orbital, as between the atoms. Most metals' empty p shells aren't projected on, so their neighbours' counts and shares take in part of that weight.", "The d shell of La is wide enough to take in part of the neighbours' states, so its weight in the filled states and at the Fermi level can be too high.", "The f shell of La is empty in the free atom, so its count is mixed in from other states, and its weight in the filled states and at the Fermi level depends much on the projection."], "structure": {"cell": {"a": 6.839, "b": 4.751, "c": 8.653, "beta": 90.49}, "sites": [["La", "2e", 0.2438, 0.25, 0.0481], ["La", "2e", 0.2412, 0.25, 0.4581], ["La", "2e", 0.7478, 0.25, 0.2127], ["Ga", "2e", 0.5653, 0.25, 0.7505], ["Si", "2e", 0.942, 0.25, 0.7505]], "relaxed_in": "r²SCAN", "starting_structure": "a calculated one from the Alexandria database"}, "values": {"filled_shells": {"La 5d": {"electrons_per_atom": 2.2, "centre_eV": -1.54, "lower_mark_eV": -5.3, "upper_mark_eV": -0.2}, "La 4f": {"electrons_per_atom": 0.1, "centre_eV": -1.08, "lower_mark_eV": -3.5, "upper_mark_eV": -0.2}, "Ga 4s": {"electrons_per_atom": 1.2, "centre_eV": -5.88, "lower_mark_eV": -7.8, "upper_mark_eV": -3.8}, "Ga 4p": {"electrons_per_atom": 2.1, "centre_eV": -1.48, "lower_mark_eV": -4.4, "upper_mark_eV": -0.4}, "Si 3p": {"electrons_per_atom": 2.8, "centre_eV": -1.99, "lower_mark_eV": -3.8, "upper_mark_eV": -0.8}}, "states_at_the_fermi_level_per_eV_per_atom": 0.54, "mean_states_per_eV_per_atom_in_ranges_from_the_fermi_level": {"−1.5 to 0 eV": 0.82, "−0.3 to 0 eV": 0.88, "0 to 0.3 eV": 0.75, "0 to 1.5 eV": 1.0}, "shares_at_the_fermi_level_percent": {"La 5d": 73, "Ga 4p": 8, "La 4f": 7, "Si 3p": 3, "the rest": 8}, "states_at_the_fermi_level_per_eV_per_atom_of_its_element": {"La 5d": 0.66, "La 4f": 0.061, "Ga 4s": 0.012, "Ga 4p": 0.21, "Si 3p": 0.09}}, "ground_state": {"method": "r²SCAN", "program": "our DFT code", "energy_above_hull_meV_per_atom": 47, "magnetic_order": "none"}, "notes_on_the_results": {"notes": ["Within 1.5 eV of the Fermi level the density of states, per eV and atom and averaged over about 0.1 eV, is highest (1.76) at the upper end of that range. Within 1.5 eV of the Fermi level it is lowest (0.34) at −1.40 eV."]}, "run_times": {"this_property": ["Our DFT code, r²SCAN single point with density of states (10 atoms, 160 k-points, 1,120-point k-mesh for the density of states): 41 s on 16 vCPUs (AMD EPYC)."]}}